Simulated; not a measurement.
{"formula": "LiGdSe2", "space_group": "R-3m", "property": "band gap and magnetic moments under pressure", "method": {"name": "r²SCAN, from cells of slightly less and more volume with the shape and atoms relaxed, at 0 K", "program": "dft", "known_error": "In our tests of r²SCAN on nine mostly stiff crystals without moments, the gap's dE/d ln V was on average 1.0 eV from the measured one and its dE/dP 7 meV per GPa, though a soft crystal's error per GPa can be many times that, and those tests say nothing of a magnet's slopes."}, "notes": ["The remaining notes are on the crystal's structure and ground state.", "The gap in r²SCAN is typically 20 to 30% too narrow, by our tests.", "r²SCAN can choose the wrong magnetic order, or give one to a crystal that really has none."], "caution": "The crystal's structure or ground state is in some doubt; see the notes after the results.", "values": {"gap_slope_with_pressure_meV_per_GPa": -98.9, "gap_slope_with_log_volume_eV": 4.15, "least_direct_gap_slope_with_log_volume_eV": 4.18, "log_moment_slope_with_log_volume": 0.01, "hydrostatic_bulk_modulus_GPa": 42.0}, "structure": {"cell": {"a": 4.107, "c": 19.494}, "sites": [["Li", "3a", 0, 0, 0], ["Gd", "3b", 0, 0, 0.5], ["Se", "6c", 0, 0, 0.2511]], "relaxed_in": "r²SCAN", "starting_structure": "a calculated one from the Materials Project"}, "ground_state": {"method": "r²SCAN", "program": "dft", "energy_above_hull_meV_per_atom": 0, "band_gap_eV": 2.0, "magnetic_order": "antiferromagnetic"}, "notes_on_the_results": {"notes": ["With 2% less and more volume (steps of 0.02 in ln V), and the shape and atoms relaxed, in the same magnetic order, the pressure changes by +0.88 and −0.80 GPa, which is a bulk modulus of 42.0 GPa. Each 1% of volume changes a by 0.26% and c by 0.47%.", "The r²SCAN gap changes by −85 meV when squeezed and by +81 meV when stretched, so dE/d ln V is 4.15 eV and dE/dP is −98.9 meV per GPa.", "The least direct gap changes by −86 meV when squeezed and by +82 meV when stretched, so its dE/d ln V is 4.18 eV and its dE/dP is −99.7 meV per GPa.", "The integral of the spin density's size, which is 1.79 μB per atom, changes by −0.02% when squeezed and by +0.02% when stretched, so d ln m/d ln V is 0.01.", "The remaining notes are on the crystal's structure and ground state.", "Learned potentials relaxed some other structures of this formula and put them higher, and DFT didn't calculate them, so one may still be lower."]}, "run_times": {"this_property": ["r²SCAN relaxation in a fixed cell, 7 runs (16 atoms, 120 k-points, spin-polarised): from 19 s (1 step) to 49 s (4 steps) on 16 vCPUs (AMD EPYC), summing to 4.0 min.", "r²SCAN single point with band energies, 3 runs (16 atoms, 120 k-points, bands at 33 k-points, spin-polarised): 21 to 28 s each on 16 vCPUs (AMD EPYC), summing to 76 s.", "Together these used 85 vCPU-minutes."]}}